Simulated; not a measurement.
{"series": "Ions by the loss of Cl from MCl2(OMe)2, in the gas", "what_changes": "the central atom, M", "about": "These values are gathered from the members' own records, and the series may have further members that aren't given here. A pair of members is compared in the methods that have both. The methods disagree on it if two put it in opposite orders, each by more than any stated margin, and it's otherwise too close to tell if one is within that margin. Signs are counted likewise. A percentage is null where the mean size is within the margin. Agreement between methods doesn't show that they're right.", "quantities": [{"quantity": "the threshold at 0 K of dissociative attachment, with the electron on what is lost, in eV", "methods_and_checks": ["A threshold is the least energy that an electron has to bring for the parts at rest, with no barrier or resonance calculated, and a negative one means that the step gives out energy. Single points in PySCF, in a triple-zeta basis with diffuse functions (quadruple zeta for CCSD(T)), on ωB97X-D3(BJ) structures, with a shared spin–orbit shift and, unless the value is vertical, zero-point energy. A member may never have been made. Each ion has the lowest form that any start reached. Other isomers weren't searched for, and may lie lower. Thresholds of attachment aren't checked against measurements."], "members": [{"member": "e⁻ + TiCl2(OMe)2 → TiCl(OMe)2 + Cl⁻", "ωB97M-V": 0.38, "PBE0-D3(BJ)": 0.58, "r²SCAN-D4": 0.85, "B2GP-PLYP-D3(BJ)": 0.75, "CCSD(T)": 0.71}, {"member": "e⁻ + ZrCl2(OMe)2 → ZrCl(OMe)2 + Cl⁻", "ωB97M-V": 1.5, "PBE0-D3(BJ)": 1.53, "r²SCAN-D4": 1.53, "B2GP-PLYP-D3(BJ)": 1.62, "CCSD(T)": 1.57}, {"member": "e⁻ + HfCl2(OMe)2 → HfCl(OMe)2 + Cl⁻", "ωB97M-V": 1.77, "PBE0-D3(BJ)": 1.75, "r²SCAN-D4": 1.75, "B2GP-PLYP-D3(BJ)": 1.85, "CCSD(T)": 1.8}], "agreement": {"margin": 0.05, "all methods": {"on_each_member's_sign": {"agree": 3, "disagree": 0}, "on_each_pair's_order": {"agree": 3, "disagree": 0}}, "PBE0-D3(BJ) against ωB97M-V": {"on_each_member's_sign": {"agree": 3, "disagree": 0}, "on_each_pair's_order": {"agree": 3, "disagree": 0}, "mean_difference": 0.07, "mean_absolute_difference_as_percent_of_the_mean_size": 6.8, "mean_absolute_difference_in_changes_between_members_as_percent_of_their_mean_size": 15.8}, "r²SCAN-D4 against ωB97M-V": {"on_each_member's_sign": {"agree": 3, "disagree": 0}, "on_each_pair's_order": {"agree": 3, "disagree": 0}, "mean_difference": 0.16, "mean_absolute_difference_as_percent_of_the_mean_size": 14.2, "mean_absolute_difference_in_changes_between_members_as_percent_of_their_mean_size": 35.3}, "B2GP-PLYP-D3(BJ) against ωB97M-V": {"on_each_member's_sign": {"agree": 3, "disagree": 0}, "on_each_pair's_order": {"agree": 3, "disagree": 0}, "mean_difference": 0.19, "mean_absolute_difference_as_percent_of_the_mean_size": 15.6, "mean_absolute_difference_in_changes_between_members_as_percent_of_their_mean_size": 20.9}, "CCSD(T) against ωB97M-V": {"on_each_member's_sign": {"agree": 3, "disagree": 0}, "on_each_pair's_order": {"agree": 3, "disagree": 0}, "mean_difference": 0.143, "mean_absolute_difference_as_percent_of_the_mean_size": 11.8, "mean_absolute_difference_in_changes_between_members_as_percent_of_their_mean_size": 21.6}}}, {"quantity": "the threshold at 0 K of dissociative ionisation, in eV", "methods_and_checks": ["A threshold is the least energy that an electron has to bring for the parts at rest, with no barrier or resonance calculated, and a negative one means that the step gives out energy. Single points in PySCF, in a triple-zeta basis with diffuse functions (quadruple zeta for CCSD(T)), on ωB97X-D3(BJ) structures, with a shared spin–orbit shift and, unless the value is vertical, zero-point energy. A member may never have been made. Each ion has the lowest form that any start reached. Other isomers weren't searched for, and may lie lower. The check that follows covers only the members that are marked as within it. On 16 measured thresholds of dissociative ionisation (of halomethanes, three hydrides and three carbonyls), ωB97M-V is off by a mean of 0.25 eV (2.1%), which passes the limit of 3% that was set beforehand, as do its trends."], "members": [{"member": "e⁻ + TiCl2(OMe)2 → TiCl(OMe)2⁺ + Cl + 2 e⁻", "ωB97M-V": 11.49, "PBE0-D3(BJ)": 11.46, "r²SCAN-D4": 11.52, "B2GP-PLYP-D3(BJ)": 11.42, "CCSD(T)": 11.51}, {"member": "e⁻ + ZrCl2(OMe)2 → ZrCl(OMe)2⁺ + Cl + 2 e⁻", "ωB97M-V": 11.57, "PBE0-D3(BJ)": 11.51, "r²SCAN-D4": 11.54, "B2GP-PLYP-D3(BJ)": 11.55, "CCSD(T)": 11.58}, {"member": "e⁻ + HfCl2(OMe)2 → HfCl(OMe)2⁺ + Cl + 2 e⁻", "ωB97M-V": 11.86, "PBE0-D3(BJ)": 11.79, "r²SCAN-D4": 11.85, "B2GP-PLYP-D3(BJ)": 11.82, "CCSD(T)": 11.85}], "agreement": {"margin": 0.05, "all methods": {"on_each_member's_sign": {"agree": 3, "disagree": 0}, "on_each_pair's_order": {"agree": 2, "disagree": 0, "too_close_to_tell": 1}}, "PBE0-D3(BJ) against ωB97M-V": {"on_each_member's_sign": {"agree": 3, "disagree": 0}, "on_each_pair's_order": {"agree": 2, "disagree": 0, "too_close_to_tell": 1}, "mean_difference": -0.0533, "mean_absolute_difference_as_percent_of_the_mean_size": 0.5, "mean_absolute_difference_in_changes_between_members_as_percent_of_their_mean_size": 10.8}, "r²SCAN-D4 against ωB97M-V": {"on_each_member's_sign": {"agree": 3, "disagree": 0}, "on_each_pair's_order": {"agree": 2, "disagree": 0, "too_close_to_tell": 1}, "mean_difference": -0.00333, "mean_absolute_difference_as_percent_of_the_mean_size": 0.2, "mean_absolute_difference_in_changes_between_members_as_percent_of_their_mean_size": 16.2}, "B2GP-PLYP-D3(BJ) against ωB97M-V": {"on_each_member's_sign": {"agree": 3, "disagree": 0}, "on_each_pair's_order": {"agree": 3, "disagree": 0}, "mean_difference": -0.0433, "mean_absolute_difference_as_percent_of_the_mean_size": 0.4, "mean_absolute_difference_in_changes_between_members_as_percent_of_their_mean_size": 13.5}, "CCSD(T) against ωB97M-V": {"on_each_member's_sign": {"agree": 3, "disagree": 0}, "on_each_pair's_order": {"agree": 3, "disagree": 0}, "mean_difference": 0.00667, "mean_absolute_difference_as_percent_of_the_mean_size": 0.1, "mean_absolute_difference_in_changes_between_members_as_percent_of_their_mean_size": 8.1}}}, {"quantity": "the threshold at 0 K of dissociative attachment, with the electron on what remains, in eV", "methods_and_checks": ["A threshold is the least energy that an electron has to bring for the parts at rest, with no barrier or resonance calculated, and a negative one means that the step gives out energy. Single points in PySCF, in a triple-zeta basis with diffuse functions (quadruple zeta for CCSD(T)), on ωB97X-D3(BJ) structures, with a shared spin–orbit shift and, unless the value is vertical, zero-point energy. A member may never have been made. Each ion has the lowest form that any start reached. Other isomers weren't searched for, and may lie lower. Thresholds of attachment aren't checked against measurements."], "members": [{"member": "e⁻ + TiCl2(OMe)2 → TiCl(OMe)2⁻ + Cl", "note": "The methods disagree on the spin of TiCl(OMe)2⁻: in CCSD(T) the singlet, at the neutral's structure, is 0.08 eV below the relaxed triplet that is given, in electronic energy. ωB97M-V is 0.45 eV from CCSD(T) for this value, so the main value is unsure. CCSD(T) is unsure, since its triples move it by 0.78 eV for this value. Its own record has more doubts.", "ωB97M-V": 3.35, "PBE0-D3(BJ)": 3.52, "r²SCAN-D4": 3.98, "B2GP-PLYP-D3(BJ)": 3.8, "CCSD(T)": 3.8}, {"member": "e⁻ + ZrCl2(OMe)2 → ZrCl(OMe)2⁻ + Cl", "ωB97M-V": 4.52, "PBE0-D3(BJ)": 4.58, "r²SCAN-D4": 4.68, "B2GP-PLYP-D3(BJ)": 4.55, "CCSD(T)": 4.41}, {"member": "e⁻ + HfCl2(OMe)2 → HfCl(OMe)2⁻ + Cl", "ωB97M-V": 4.74, "PBE0-D3(BJ)": 4.74, "r²SCAN-D4": 4.86, "B2GP-PLYP-D3(BJ)": 4.72, "CCSD(T)": 4.57}], "agreement": {"margin": 0.05, "all methods": {"on_each_member's_sign": {"agree": 3, "disagree": 0}, "on_each_pair's_order": {"agree": 3, "disagree": 0}}, "PBE0-D3(BJ) against ωB97M-V": {"on_each_member's_sign": {"agree": 3, "disagree": 0}, "on_each_pair's_order": {"agree": 3, "disagree": 0}, "mean_difference": 0.0767, "mean_absolute_difference_as_percent_of_the_mean_size": 1.8, "mean_absolute_difference_in_changes_between_members_as_percent_of_their_mean_size": 12.2}, "r²SCAN-D4 against ωB97M-V": {"on_each_member's_sign": {"agree": 3, "disagree": 0}, "on_each_pair's_order": {"agree": 3, "disagree": 0}, "mean_difference": 0.303, "mean_absolute_difference_as_percent_of_the_mean_size": 7.2, "mean_absolute_difference_in_changes_between_members_as_percent_of_their_mean_size": 36.7}, "B2GP-PLYP-D3(BJ) against ωB97M-V": {"on_each_member's_sign": {"agree": 3, "disagree": 0}, "on_each_pair's_order": {"agree": 3, "disagree": 0}, "mean_difference": 0.153, "mean_absolute_difference_as_percent_of_the_mean_size": 4.0, "mean_absolute_difference_in_changes_between_members_as_percent_of_their_mean_size": 33.8}, "CCSD(T) against ωB97M-V": {"on_each_member's_sign": {"agree": 3, "disagree": 0}, "on_each_pair's_order": {"agree": 3, "disagree": 0}, "mean_difference": 0.0567, "mean_absolute_difference_as_percent_of_the_mean_size": 5.8, "mean_absolute_difference_in_changes_between_members_as_percent_of_their_mean_size": 44.6}}}]}